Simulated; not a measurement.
{"formula": "C8H11NO7", "space_group": "P-1", "property": "spin–orbit splittings at the band edges", "method": {"name": "r²SCAN with spin–orbit coupling", "program": "dft", "known_error": "In our tests on 11 semiconductors with no atom heavier than tellurium, r²SCAN's split-off energies were typically 5% under the measured ones (in Carrier and Wei, arXiv:cond-mat/0403409), while its gaps are usually too narrow, and its spin splittings have had only one test against measurement (Sakano et al., arXiv:1205.3005)."}, "notes": ["The bands, and so the gap, were made self-consistent with spin–orbit coupling, with no atom moved.", "The crystal has an inversion, which with time reversal keeps every level twofold, so no band's spins are split.", "Coordinates of k are in the reciprocal axes of the conventional cell.", "The remaining notes are on the crystal's structure and ground state.", "The gap in r²SCAN+rVV10 is typically 20 to 30% too narrow, by our tests."], "values": {"r²SCAN_gap_without_the_coupling_eV": 1.97, "r²SCAN_gap_with_the_coupling_eV": 1.97, "valence_top_at": "zone-boundary point k = (0, 0.5, −0.5)", "conduction_bottom_at": "zone-boundary point k = (0, 0.5, −0.5)", "valence_spin_splitting_meV": 0, "valence_spin_splitting_coefficient_α_eV_Å": 0, "conduction_spin_splitting_meV": 0, "conduction_spin_splitting_coefficient_α_eV_Å": 0}, "structure": {"cell": {"a": 6.582, "b": 8.942, "c": 9.278, "alpha": 100.55, "beta": 109.94, "gamma": 112.3}, "sites": [["C", "2i", 0.0403, 0.2101, 0.3066], ["C", "2i", 0.175, 0.3838, 0.4347], ["C", "2i", 0.1869, 0.5286, 0.395], ["C", "2i", 0.2908, 0.4024, 0.6004], ["C", "2i", 0.3095, 0.6914, 0.5167], ["C", "2i", 0.4136, 0.5642, 0.7219], ["C", "2i", 0.4265, 0.7096, 0.6826], ["C", "2i", 0.4343, 0.1168, 0.1861], ["H", "2i", 0.0861, 0.238, 0.7687], ["H", "2i", 0.1008, 0.5144, 0.2673], ["H", "2i", 0.1284, 0.8157, 0.165], ["H", "2i", 0.123, 0.3844, 0.9327], ["H", "2i", 0.1511, 0.2063, 0.9456], ["H", "2i", 0.1805, 0.9315, 0.9255], ["H", "2i", 0.1931, 0.1626, 0.5396], ["H", "2i", 0.3005, 0.7067, 0.0042], ["H", "2i", 0.4075, 0.9289, 0.5782], ["H", "2i", 0.4387, 0.6815, 0.1607], ["H", "2i", 0.4979, 0.5772, 0.8492], ["O", "2i", 0.0421, 0.0824, 0.3404], ["O", "2i", 0.0808, 0.8004, 0.843], ["O", "2i", 0.2828, 0.2641, 0.6448], ["O", "2i", 0.2991, 0.6191, 0.0519], ["O", "2i", 0.3112, 0.8269, 0.4726], ["O", "2i", 0.3126, 0.1032, 0.0399], ["O", "2i", 0.4391, 0.9893, 0.224], ["N", "2i", 0.0574, 0.2549, 0.8709]], "relaxed_in": "r²SCAN+rVV10", "starting_structure": "a measured one from the Crystallography Open Database"}, "ground_state": {"method": "r²SCAN+rVV10", "program": "dft", "energy_above_hull_meV_per_atom": 108, "magnetic_order": "none"}, "notes_on_the_results": {"notes": ["Without the coupling, neither edge is a threefold level that lies clear of the other bands, so no split-off energy is given."]}, "run_times": {"this_property": ["r²SCAN single point, 2 runs (54 atoms): 9 s (24 k-points) and 27 s (100 k-points) on 16 vCPUs (AMD EPYC).", "r²SCAN single point with band energies, 3 runs (54 atoms, 24 k-points): from 9 s (bands at 15 k-points) to 23 s (bands at 112 k-points) on 16 vCPUs (AMD EPYC), summing to 45 s.", "r²SCAN+SOC single point with band energies (54 atoms, 24 k-points, with a search for the band edges over many further k-points): 27 s on 16 vCPUs (AMD EPYC).", "Together these used 29 vCPU-minutes."]}}